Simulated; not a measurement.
{"reaction": "[Cu(C₅H₁₀NO₂S)(H₂O)₃]⁺ + e⁻ ⇌ [Cu(C₅H₁₀NO₂S)(H₂O)₂] + H₂O", "what": "Reduction of Cu(II) with 1 × L-methioninate, at a net charge of +1, to Cu(I), with no proton", "ligand": {"name": "L-methioninate", "as_a_neutral_molecule": "C₅H₁₁NO₂S", "SMILES_without_its_movable_protons,_and_with_its_donors_numbered": "[NH2:1][C@@H](CC[S:4]C)C([O-:2])=[O:3]"}, "about": "An equilibrium in water at 25 °C and infinite dilution, of the sort that decides what wet etches, cleans and polishes dissolve and keep in solution. A complex here has one central atom, and is given in its lowest form found, with whatever number of bound waters that has. Ions and ligands are crossed to fill series, so many of these species would really precipitate, polymerise or react further, or form too slowly to be seen, and none of that is considered.", "series": ["Reduction of M(II) with 1 × L-methioninate, at a net charge of +1, to M(I), with no proton", "Reduction of Cu(II) with 1 × L, at a net charge of +1, to Cu(I), with no proton", "Reduction of Cu(II) with n × L-methioninate, at a net charge of +2 − n, to Cu(I), with no proton", "Reduction of Cu(II) with 1 × L-methioninate, at a net charge of q, to Cu(I), with no proton"], "method": {"solvent": "There are two models of the water, both inside a continuum. The fuller one gives each solute 12 explicit outer waters, beyond any that are bound to its centre. The other has no outer waters. The continuum has no hydrogen bonds, and hydrates small or highly charged ions too weakly, so without outer waters a reaction that neutralises charge is often too favourable by many powers of ten.", "structures": "The learned potential OrbMol-v2, with a cheap continuum and corrections from DFT, searched the number of bound waters, the donors, the protons' places, the shape and the conformation. The lowest forms were then relaxed in B3LYP-D4 by PySCF, in C-PCM water with SMD's radii, with def2-SVP on H to F, def2-TZVP on heavier atoms (less the main groups' f functions), and diffuse functions on N, chalcogens and halogens. They were ranked by their free energy in ωB97M-V, the main method, less 8 kJ/mol for each bound water, which is our estimate of its gain from outer waters. The lowest was given outer waters, as were any close second and any likely form with one or two more bound waters, which may last only among outer ones. The lowest of those was then taken, by that method and the potential's vibrations, or by DFT's own where those were in doubt. It's used in every method. The model with no outer waters uses the form from which that cluster was begun, which needn't be its own lowest. Except under its clusters, a species is described below as it is with no outer waters.", "outer_waters": "The learned potential searched about 250 arrangements of the outer waters on that form, and B3LYP-D4 relaxed the whole of the likeliest cluster in which the solute keeps its protons and ligands. Its vibrations are from one-sided differences of DFT's forces, less the potential's estimate of their anharmonic error. A solute X has the chemical potential of X(H₂O)₁₂, less that of (H₂O)₁₂ at a twelfth of the liquid's concentration. One minimum so stands for the liquid's many arrangements. Bound waters may come off as it relaxes, which leaves more than 12 outer ones, and those further ones are subtracted at water's own chemical potential. The solute's conformation isn't searched again among the waters, so it may keep an inner hydrogen bond that they would really open. A free ligand, or an ion with only water's ligands, usually has the mean of two or three independent searches. Any CCSD(T) value with outer waters is ωB97M-V's, plus what CCSD(T) changes in the reaction without them, in which each proton is for this counted as H₃O⁺ less H₂O. There is none if a species has another form among the waters.", "free_energies": "All methods share the terms for nuclear motion: a rigid rotor with B3LYP-D4's unscaled harmonic vibrations, from differences of its forces, with Grimme's free-rotor entropy for modes under about 100 cm⁻¹. Small imaginary wavenumbers, which waters' nearly free turns often give, count as real. The terms include the spin's multiplicity and the symmetry number, which for a complex and its clusters is that of its donors on the nearest ideal polyhedron, halved if it's chiral and its ligand isn't. A linear complex has the whole molecule's, if that is larger. Other forms, conformers and orbital degeneracy aren't counted. Solutes are at 1 mol/L, and water is the pure liquid.", "energies": "Final energies are single points by PySCF, in the def2-TZVPD basis with density fitting, in SMD's continuum of water at 25 °C, with SMD18's radii for Br and I and at least 2 Å for each metal. Elements past Kr have def2's scalar-relativistic core potentials, and there is no other relativity, no spin–orbit coupling and no counterpoise correction. The second continuum is C-PCM, with 1.2 times the van der Waals radii (1.32 Å for H, and at least 2.4 Å for metals) and no surface tensions. The values in a vacuum are on the same structures. There most ions with two or more negative charges don't bind their last electrons, which only the basis holds in. Open shells are unrestricted. Several fillings of the centre's open shell were tried where its levels lie close.", "water": "With outer waters, a water molecule's chemical potential is the step from (H₂O)₁₂ to (H₂O)₁₃, by the means of about 16 searches of each. Without them, it's that of one molecule in the continuum, at 55.34 mol/L.", "protons": "With outer waters, the proton's chemical potential is calculated, as the step from (H₂O)₁₂ to H⁺(H₂O)₁₂. Without them it isn't calculated: its hydration free energy is −1112.5 kJ/mol, which Tissandier and colleagues derived from measurements (as given by Kelly, Cramer and Truhlar, J. Phys. Chem. B 111, 408).", "electrons": "The electron is at the standard hydrogen electrode, with H₂ gas at 1 bar calculated in the same method.", "properties": "Charges, spins and Wiberg's bond orders are of ωB97M-V's orbitals in SMD, in intrinsic atomic orbitals that are built on the free atoms' Hartree–Fock orbitals. The frontier levels are that calculation's too, where the lowest empty one is often a diffuse state, and the dipole is about the centre of mass.", "tests": "Of 464 species that were searched again with twice the starts, 13 came out over 14 kJ/mol lower with outer waters, which is 2.5 powers of ten in a constant, and 13 as much higher. The largest fall was 25 kJ/mol. Of 925 searches of outer waters on ions that had several, 1 ended over 25 kJ/mol above their middle one, or the lower of two. Such a stray is left out, but wouldn't be noticed in a complex with a ligand, which nearly always has only one. In 189 reactions with no outer waters, ωB97M-V/def2-QZVPPD was 2.9 kJ/mol from the main method on average (4.2% of their free energies' mean size). In 189 reactions with no outer waters, ωB97M-V by Psi4 was 0.9 kJ/mol from the main method on average (1.3% of their free energies' mean size).", "runs": "The runs below include those on rival forms, whose warnings needn't apply to the forms that are used."}, "results": [{"model": "with 12 outer waters", "equation": "[Cu(C₅H₁₀NO₂S)(H₂O)₃]⁺ + e⁻ ⇌ [Cu(C₅H₁₀NO₂S)(H₂O)₂] + H₂O", "known_error": "Against 76 potentials that were measured, or follow from measured constants, ωB97M-V's values with 12 outer waters were 0.20 V off on average (34% of their mean size), with a mean error of +0.12. The other methods' average misses were: PBE0-D3(BJ) 0.19, r²SCAN-D4 0.31, CCSD(T) 0.08 (on 12). Between like-charged cases that differ only in the ion or the ligand, the 104 changes were off by 35% of their measured mean size, and 96% of the 83 of 0.2 V or more had the right sign. Within one oxidation state, the 46 changes were off by 14% of their measured mean size, and 100% of the 35 of 0.2 V or more had the right sign. The check of ωB97M-V, whose marks were 0.3 V, 50% and 85%, was passed. For the 4 with this case's charges, the mean error was +0.19. For the 12 with this ion, the mean error was −0.09, with a standard deviation of 0.09. Too few have this ligand to give an error for those.", "scatter": "Independent searches of one solute's outer waters scatter by about 6 kJ/mol, which here is a standard deviation of about 0.08 in the value.", "standard potential against the hydrogen electrode, in V": {"ωB97M-V": 0.03, "PBE0-D3(BJ)": 0.21, "r²SCAN-D4": 0.02}, "agreement": "The 3 methods agree in sign, and span 0.19. They share the structures and the model of the water, whose errors aren't in that spread."}, {"model": "with no outer waters", "equation": "[Cu(C₅H₁₀NO₂S)(H₂O)₃]⁺ + e⁻ ⇌ [Cu(C₅H₁₀NO₂S)(H₂O)₂] + H₂O", "known_error": "Against 76 potentials that were measured, or follow from measured constants, ωB97M-V's values with no outer waters were 0.47 V off on average (83% of their mean size), with a mean error of +0.43. The other methods' average misses were: PBE0-D3(BJ) 0.36, r²SCAN-D4 0.27, LC-ωPBE-D3(BJ) 0.44, CCSD(T) 0.29 (on 12). Between like-charged cases that differ only in the ion or the ligand, the 104 changes were off by 29% of their measured mean size, and 99% of the 83 of 0.2 V or more had the right sign. Within one oxidation state, the 46 changes were off by 18% of their measured mean size, and 100% of the 35 of 0.2 V or more had the right sign. The check of ωB97M-V, whose marks were 0.3 V, 50% and 85%, was missed. For the 4 with this case's charges, the mean error was +0.48. For the 12 with this ion, the mean error was +0.38, with a standard deviation of 0.18. Too few have this ligand to give an error for those.", "standard potential against the hydrogen electrode, in V": {"ωB97M-V": 0.3, "PBE0-D3(BJ)": 0.14, "r²SCAN-D4": 0.0, "LC-ωPBE-D3(BJ)": 0.34}, "agreement": "The 4 methods agree in sign, and span 0.34, or 113% of ωB97M-V's value. They share the structures and the model of the water, whose errors aren't in that spread.", "in_another_continuum": {"ωB97M-V in C-PCM": 0.4}}], "free_energy's_parts_kJ_per_mol, with H₂ as the reductant": {"ωB97M-V energy in a vacuum": 947.9, "ωB97M-V SMD solvation": 184.3, "the protons' cited hydration": -1112.5, "B3LYP-D4 nuclear motion, with spin and symmetry": -48.9, "total with no outer waters": -29.2, "ωB97M-V change to the model with outer waters": 26.0, "total with 12 outer waters": -3.3}, "species": [{"species": "[Cu(C₅H₁₀NO₂S)(H₂O)₃]⁺", "spin": "doublet", "spins_tried": ["doublet"], "ωB97M-V_⟨S²⟩": 0.752, "coordination_number": 6, "shape": "octahedral", "opposite_each_other": ["H₂O and amine N of C₅H₁₀NO₂S", "H₂O and carboxyl O of C₅H₁₀NO₂S", "H₂O and thioether S of C₅H₁₀NO₂S"], "bonds_to_the_centre": [{"donor": "amine N of C₅H₁₀NO₂S", "B3LYP-D4_lengths_Å": [1.99], "ωB97M-V_bond_orders": [0.27]}, {"donor": "carboxyl O of C₅H₁₀NO₂S", "B3LYP-D4_lengths_Å": [2.002], "ωB97M-V_bond_orders": [0.22]}, {"donor": "thioether S of C₅H₁₀NO₂S", "B3LYP-D4_lengths_Å": [2.721], "ωB97M-V_bond_orders": [0.11]}, {"donor": "H₂O", "B3LYP-D4_lengths_Å": [2.033, 2.087, 2.432], "ωB97M-V_bond_orders": [0.16, 0.14, 0.06]}], "ωB97M-V_charges_e": {"Cu": 1.37, "C₅H₁₀NO₂S": -0.59, "H₂O, on average": 0.07}, "ωB97M-V_spin_on_the_centre": 0.74, "most_positive_proton": {"on": "O", "ωB97M-V_charge_e": 0.44, "B3LYP-D4_bond_length_Å": 0.972}, "ωB97M-V_levels_eV": {"highest filled": -8.793, "lowest empty": -0.616}, "ωB97M-V_dipole_D": 18.69, "ωB97M-V_SMD_solvation_energy_kJ_per_mol": -385.8, "B3LYP-D4_zero_point_energy_kJ_per_mol": 604.1, "symmetry_number": 1, "searched": {"relaxations by the learned potential": 264, "constitutions ranked by DFT": 32, "forms that DFT began to relax": 9}, "other_forms": [{"form": "[Cu(C₅H₁₀NO₂S)(H₂O)₂]⁺", "spin": "doublet", "shape": "square pyramidal", "donors": {"amine N of C₅H₁₀NO₂S": 1, "thioether S of C₅H₁₀NO₂S": 1, "carboxyl O of C₅H₁₀NO₂S": 1, "H₂O": 2}, "free_energy_above_it_with_no_outer_waters_kJ_per_mol": {"ωB97M-V": -0.2, "PBE0-D3(BJ)": -3.8, "r²SCAN-D4": -2.2, "LC-ωPBE-D3(BJ)": -6.5}}, {"form": "[Cu(C₅H₁₀NO₂S)(H₂O)₄]⁺", "spin": "doublet", "shape": "octahedral", "donors": {"amine N of C₅H₁₀NO₂S": 1, "carboxyl O of C₅H₁₀NO₂S": 1, "H₂O": 4}, "free_energy_above_it_with_no_outer_waters_kJ_per_mol": {"ωB97M-V": 20.0, "PBE0-D3(BJ)": 19.8, "r²SCAN-D4": 17.7, "LC-ωPBE-D3(BJ)": 26.4}}], "B3LYP-D4_harmonic_wavenumbers_cm⁻¹": "11 61 67 73 87 111 116 120 135 138 144 147 160 166 178 195 215 220 226 251 282 326 331 340 366 381 474 488 506 528 572 633 637 656 674 709 722 782 842 868 910 955 980 1022 1028 1091 1116 1165 1195 1254 1303 1333 1343 1351 1370 1404 1417 1422 1435 1440 1572 1578 1603 1609 1645 3043 3056 3060 3094 3104 3117 3148 3156 3474 3543 3739 3741 3768 3812 3814 3846", "B3LYP-D4_atoms_Å": "Cu 0.000 0.000 0.000; N 0.247 0.773 1.817; C -1.075 0.792 2.489; C -1.848 2.097 2.215; C -2.554 2.240 0.866; S -1.536 2.152 -0.645; C -0.453 3.592 -0.458; C -1.880 -0.430 2.020; O -1.534 -0.932 0.886; O -2.827 -0.843 2.703; H 0.683 1.698 1.825; H 0.886 0.147 2.316; H -0.931 0.713 3.577; H -1.158 2.940 2.382; H -2.627 2.183 2.988; H -3.306 1.447 0.728; H -3.094 3.199 0.842; H 0.174 3.632 -1.360; H 0.195 3.502 0.425; H -1.053 4.510 -0.391; O 1.664 0.882 -0.899; O -0.337 -0.992 -1.742; O 1.506 -1.833 0.532; H 2.447 0.317 -0.791; H 1.919 1.743 -0.526; H -0.125 -0.484 -2.543; H -1.257 -1.284 -1.852; H 2.328 -1.580 0.982; H 1.800 -2.326 -0.250", "forms_compared_with_outer_waters": {"about": "Each is from its own search, and as DFT left it. Their free energies are by ωB97M-V and the learned potential's vibrations, and are unsure by about 10 kJ/mol. ", "forms": [{"form": "[Cu(C₅H₁₀NO₂S)(H₂O)₃]⁺", "spin": "doublet", "shape": "octahedral", "donors": {"amine N of C₅H₁₀NO₂S": 1, "thioether S of C₅H₁₀NO₂S": 1, "carboxyl O of C₅H₁₀NO₂S": 1, "H₂O": 3}, "free_energy_kJ_per_mol": 0}, {"form": "[Cu(C₅H₁₀NO₂S)(H₂O)₃]⁺", "spin": "doublet", "shape": "square pyramidal", "donors": {"amine N of C₅H₁₀NO₂S": 1, "carboxyl O of C₅H₁₀NO₂S": 1, "H₂O": 3}, "free_energy_kJ_per_mol": 29}]}, "its_clusters_with_outer_waters": [{"hydrogen_bonds_given_to_the_outer_waters": 6, "hydrogen_bonds_taken_from_them": 5, "ωB97M-V_charge_on_them_e": 0.21, "B3LYP-D4_bonds_to_the_centre_Å": {"carboxyl O of C₅H₁₀NO₂S": [1.987], "amine N of C₅H₁₀NO₂S": [2.005], "thioether S of C₅H₁₀NO₂S": [2.823], "H₂O": [2.019, 2.03, 2.46]}, "ωB97M-V_chemical_potential_less_that_with_no_outer_waters_kJ_per_mol": -22.8}], "the_first_cluster's_B3LYP-D4_atoms_Å": "Cu 0.000 0.000 0.000; N 0.188 0.576 1.911; C -1.094 0.325 2.607; C -2.021 1.557 2.608; C -2.810 1.856 1.332; S -1.860 2.114 -0.201; C -0.901 3.602 0.178; C -1.781 -0.870 1.943; O -1.386 -1.193 0.776; O -2.716 -1.456 2.534; H 0.503 1.537 2.056; H 0.916 -0.019 2.310; H -0.895 0.060 3.656; H -1.419 2.431 2.905; H -2.761 1.409 3.409; H -3.489 1.024 1.087; H -3.438 2.745 1.494; H -0.315 3.829 -0.723; H -0.214 3.439 1.017; H -1.573 4.444 0.397; O 1.472 1.106 -0.829; O -0.474 -0.670 -1.856; O 1.673 -1.730 0.509; H 1.174 1.550 -1.654; H 1.931 1.752 -0.236; H -0.299 0.053 -2.511; H -1.451 -0.889 -1.906; H 2.521 -1.241 0.585; H 1.700 -2.220 -0.342; O 3.901 -0.141 1.086; H 4.817 -0.267 0.797; H 3.697 0.812 0.944; O 1.236 -2.865 -1.981; H 0.613 -2.113 -2.099; H 1.912 -2.742 -2.665; O 1.345 -2.430 3.203; H 1.299 -2.311 2.230; H 0.431 -2.596 3.524; O -1.124 5.757 -2.870; H -1.799 6.263 -2.391; H -0.369 5.728 -2.261; O -1.949 3.171 -3.367; H -2.457 2.897 -2.583; H -1.684 4.104 -3.178; O 0.229 1.570 -3.217; H 0.687 1.554 -4.071; H -0.543 2.188 -3.327; O 3.028 -0.301 3.738; H 3.449 -0.305 2.850; H 2.373 -1.037 3.686; O -1.161 -2.971 4.348; H -1.836 -2.517 3.803; H -1.375 -3.914 4.276; O 2.172 2.289 3.567; H 2.675 2.827 4.197; H 2.454 1.352 3.735; O -4.261 -2.280 0.334; H -3.765 -2.048 1.153; H -5.166 -1.970 0.490; O -3.091 -1.178 -1.924; H -3.384 -1.749 -2.650; H -3.494 -1.568 -1.108; O 2.925 2.461 0.963; H 3.456 3.250 0.777; H 2.659 2.516 1.918"}, {"species": "[Cu(C₅H₁₀NO₂S)(H₂O)₂]", "spin": "singlet", "coordination_number": 4, "shape": "distorted tetrahedral", "bonds_to_the_centre": [{"donor": "amine N of C₅H₁₀NO₂S", "B3LYP-D4_lengths_Å": [2.086], "ωB97M-V_bond_orders": [0.14]}, {"donor": "thioether S of C₅H₁₀NO₂S", "B3LYP-D4_lengths_Å": [2.266], "ωB97M-V_bond_orders": [0.25]}, {"donor": "H₂O", "B3LYP-D4_lengths_Å": [2.143, 2.266], "ωB97M-V_bond_orders": [0.11, 0.07]}], "ωB97M-V_charges_e": {"Cu": 0.69, "C₅H₁₀NO₂S": -0.71, "H₂O, on average": 0.01}, "most_positive_proton": {"on": "O", "ωB97M-V_charge_e": 0.429, "B3LYP-D4_bond_length_Å": 0.97}, "ωB97M-V_levels_eV": {"highest filled": -7.956, "lowest empty": 0.618}, "ωB97M-V_dipole_D": 19.48, "ωB97M-V_SMD_solvation_energy_kJ_per_mol": -170.7, "B3LYP-D4_zero_point_energy_kJ_per_mol": 534.8, "symmetry_number": 1, "searched": {"relaxations by the learned potential": 264, "constitutions ranked by DFT": 32, "forms that DFT began to relax": 9}, "other_forms": [{"form": "[Cu(C₅H₁₀NO₂S)(H₂O)]", "spin": "singlet", "shape": "tetrahedral", "donors": {"amine N of C₅H₁₀NO₂S": 1, "thioether S of C₅H₁₀NO₂S": 1, "carboxyl O of C₅H₁₀NO₂S": 1, "H₂O": 1}, "free_energy_above_it_with_no_outer_waters_kJ_per_mol": {"ωB97M-V": -10.3, "PBE0-D3(BJ)": -6.8, "r²SCAN-D4": -4.3, "LC-ωPBE-D3(BJ)": -11.1}}], "B3LYP-D4_harmonic_wavenumbers_cm⁻¹": "37 40 53 60 67 90 100 127 137 156 189 190 217 239 264 273 294 312 357 366 372 377 470 476 487 536 552 610 637 709 780 845 846 872 894 955 971 1018 1032 1069 1120 1183 1200 1256 1308 1331 1350 1360 1375 1410 1420 1426 1431 1448 1565 1580 1583 1607 3016 3041 3054 3059 3100 3117 3150 3161 3237 3482 3549 3764 3814 3836", "B3LYP-D4_atoms_Å": "Cu 0.000 0.000 0.000; N -1.854 -0.936 -0.198; C -2.722 -0.878 0.997; C -2.002 -1.386 2.261; C -1.033 -0.436 2.970; S 0.590 -0.117 2.185; C 1.401 -1.727 2.396; C -3.354 0.517 1.197; O -4.142 0.632 2.168; O -3.083 1.444 0.377; H -1.685 -1.919 -0.422; H -2.362 -0.554 -0.998; H -3.589 -1.548 0.847; H -2.779 -1.639 2.998; H -1.499 -2.336 2.017; H -0.809 -0.820 3.977; H -1.476 0.564 3.099; H 0.835 -2.524 1.896; H 2.396 -1.644 1.937; H 1.506 -1.947 3.468; O 1.373 -0.303 -1.617; O -0.680 2.079 -0.592; H 2.205 -0.724 -1.349; H 1.019 -0.878 -2.313; H -0.729 2.148 -1.557; H -1.609 1.875 -0.296", "forms_compared_with_outer_waters": {"about": "Each is from its own search, and as DFT left it. Their free energies are by ωB97M-V and the learned potential's vibrations, and are unsure by about 10 kJ/mol. ", "forms": [{"form": "[Cu(C₅H₁₀NO₂S)(H₂O)₂]", "spin": "singlet", "shape": "tetrahedral", "donors": {"amine N of C₅H₁₀NO₂S": 1, "thioether S of C₅H₁₀NO₂S": 1, "H₂O": 2}, "free_energy_kJ_per_mol": 0}, {"form": "[Cu(C₅H₁₀NO₂S)(H₂O)]", "spin": "singlet", "shape": "seesaw", "donors": {"amine N of C₅H₁₀NO₂S": 1, "thioether S of C₅H₁₀NO₂S": 1, "carboxyl O of C₅H₁₀NO₂S": 1, "H₂O": 1}, "free_energy_kJ_per_mol": 5}]}, "its_clusters_with_outer_waters": [{"hydrogen_bonds_given_to_the_outer_waters": 2, "hydrogen_bonds_taken_from_them": 4, "ωB97M-V_charge_on_them_e": -0.11, "B3LYP-D4_bonds_to_the_centre_Å": {"amine N of C₅H₁₀NO₂S": [2.108], "thioether S of C₅H₁₀NO₂S": [2.271], "H₂O": [2.107, 2.274]}, "ωB97M-V_chemical_potential_less_that_with_no_outer_waters_kJ_per_mol": -12.9}], "the_first_cluster's_B3LYP-D4_atoms_Å": "Cu 0.000 0.000 0.000; N -1.728 -0.678 0.998; C -1.988 -0.052 2.310; C -0.809 -0.245 3.280; C 0.457 0.590 3.065; S 1.545 0.167 1.655; C 2.074 -1.511 2.099; C -2.424 1.419 2.178; O -2.498 2.095 3.230; O -2.718 1.862 1.022; H -1.601 -1.681 1.148; H -2.556 -0.597 0.407; H -2.859 -0.541 2.787; H -1.174 0.000 4.288; H -0.560 -1.317 3.306; H 1.089 0.529 3.964; H 0.217 1.653 2.911; H 1.220 -2.199 2.145; H 2.766 -1.841 1.312; H 2.599 -1.488 3.065; O -0.015 -0.603 -2.019; O -0.479 2.172 -0.473; H -0.953 -0.454 -2.318; H 0.526 -0.015 -2.566; H -0.596 2.382 -1.434; H -1.376 2.127 -0.073; O -2.553 1.599 -4.719; H -2.461 1.474 -5.675; H -3.234 2.306 -4.595; O -1.323 4.581 3.004; H -0.613 4.407 2.340; H -1.790 3.717 3.097; O -2.525 -2.966 -1.857; H -2.569 -2.067 -2.250; H -1.626 -3.022 -1.499; O -4.295 0.719 -0.905; H -4.831 1.483 -1.226; H -3.734 1.106 -0.194; O -2.552 4.891 -2.327; H -2.929 4.672 -1.432; H -2.376 5.843 -2.322; O -5.633 3.045 -1.631; H -5.066 3.565 -1.020; H -5.270 3.243 -2.522; O -2.590 -0.308 -2.736; H -2.621 0.284 -3.521; H -3.203 0.105 -2.070; O -4.262 3.620 -4.026; H -3.647 4.202 -3.512; H -4.674 4.190 -4.693; O -3.700 4.210 0.027; H -3.326 3.412 0.477; H -3.608 4.947 0.678; O -3.251 6.150 1.928; H -2.502 5.639 2.340; H -2.842 6.950 1.564; O -0.718 2.951 -3.053; H -1.309 3.711 -2.846; H -1.245 2.403 -3.673; O 0.673 4.016 1.151; H 0.918 4.791 0.625; H 0.286 3.374 0.502"}], "run_times": ["a search by a learned potential (OrbMol-v2, with a cheap continuum), with single points and forces by B3LYP-D4 in C-PCM water in PySCF, 2 runs (29 to 35 atoms): 1,304 to 2,223 s each on 16 vCPUs (AMD EPYC).", "relaxation of the likeliest forms by B3LYP-D4 in C-PCM water, in PySCF (32 atoms): 1,674 s on 16 vCPUs (AMD EPYC).", "a search by a learned potential (OrbMol-v2, with a cheap continuum), with single points by B3LYP-D4 in C-PCM water in PySCF (3 atoms): 18 s on 8 vCPUs (AMD EPYC).", "relaxation of the likeliest forms by B3LYP-D4 in C-PCM water, in PySCF (3 atoms): 17 s on 4 vCPUs (AMD EPYC).", "vibrations by B3LYP-D4 in C-PCM water, in PySCF, 2 runs (2 to 3 atoms): 5 to 7 s each on 4 vCPUs (AMD EPYC).", "def2-TZVPD single points in PySCF, in four functionals in SMD water, and in ωB97M-V also in C-PCM and a vacuum, 8 runs (2 to 26 atoms): 5 to 2,278 s each on 4 vCPUs (AMD EPYC).", "def2-TZVPD single points in PySCF, in four functionals in SMD water, and in ωB97M-V also in C-PCM and a vacuum, 2 runs (29 to 32 atoms): 1,436 to 1,529 s each on 8 vCPUs (AMD EPYC).", "vibrations by B3LYP-D4 in C-PCM water, in PySCF, 3 runs (23 to 26 atoms): 718 to 1,248 s each on 16 vCPUs (AMD EPYC, Intel Xeon).", "vibrations by B3LYP-D4 in C-PCM water, in PySCF, 2 runs (29 to 32 atoms): 1,062 to 1,316 s each on 32 vCPUs (AMD EPYC, Intel Xeon).", "a search of outer waters by a learned potential (OrbMol-v2, with a cheap continuum), 4 runs (59 to 68 atoms): 1,113 to 1,522 s each on 32 vCPUs (AMD EPYC).", "relaxation with outer waters by B3LYP-D4 in C-PCM water, in PySCF, 3 runs (62 to 68 atoms): 922 to 1,944 s each on 32 vCPUs (AMD EPYC).", "def2-TZVPD single points in PySCF, in three functionals in SMD water, 4 runs (59 to 68 atoms): 1,074 to 2,090 s each on 32 vCPUs (AMD EPYC, Intel Xeon).", "vibrations with outer waters by B3LYP-D4 in C-PCM water, in PySCF, 9 runs (62 to 65 atoms): 2,016 to 5,553 s each on 32 vCPUs (AMD EPYC, Intel Xeon).", "relaxation of the likeliest forms by B3LYP-D4 in C-PCM water, in PySCF (26 atoms): 1,398 s on 8 vCPUs (AMD EPYC).", "relaxation with outer waters by B3LYP-D4 in C-PCM water, in PySCF (59 atoms): 725 s on 16 vCPUs (Intel Xeon).", "relaxation by B3LYP-D4 in C-PCM water, in PySCF (2 atoms): 17 s on 4 vCPUs (AMD EPYC)."]}